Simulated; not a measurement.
{"formula": "Na2LaIrH8", "space_group": "P-3m1", "property": "spin–orbit splittings at the band edges", "method": {"name": "r²SCAN with spin–orbit coupling", "program": "dft", "known_error": "In our tests on 11 semiconductors with no atom heavier than tellurium, r²SCAN's split-off energies were typically 5% under the measured ones (in Carrier and Wei, arXiv:cond-mat/0403409), while its gaps are usually too narrow, and its spin splittings have had only one test against measurement (Sakano et al., arXiv:1205.3005)."}, "notes": ["The bands, and so the gap, were made self-consistent with spin–orbit coupling, with no atom moved.", "The crystal has an inversion, which with time reversal keeps every level twofold, so no band's spins are split.", "The remaining notes are on the crystal's structure and ground state.", "The gap in r²SCAN is typically 20 to 30% too narrow, by our tests."], "structure": {"cell": {"a": 4.851, "c": 6.417}, "sites": [["Na", "2d", "1/3", "2/3", 0.3716], ["La", "1a", 0, 0, 0], ["Ir", "1b", 0, 0, 0.5], ["H", "2d", "1/3", "2/3", 0.0231], ["H", "6i", 0.1575, 0.8425, 0.6576]], "relaxed_in": "r²SCAN", "starting_structure": "a calculated one from the Alexandria database"}, "values": {"r²SCAN_gap_without_the_coupling_eV": 2.45, "r²SCAN_gap_with_the_coupling_eV": 2.47, "valence_top_at": "A", "conduction_bottom_at": "M", "valence_spin_splitting_meV": 0, "valence_spin_splitting_coefficient_α_eV_Å": 0, "conduction_spin_splitting_meV": 0, "conduction_spin_splitting_coefficient_α_eV_Å": 0}, "ground_state": {"method": "r²SCAN", "program": "dft", "energy_above_hull_meV_per_atom": 54, "magnetic_order": "none"}, "notes_on_the_results": {"notes": ["Without the coupling, neither edge is a threefold level that lies clear of the other bands, so no split-off energy is given."]}, "run_times": {"this_property": ["r²SCAN+SOC single point with band energies (12 atoms, 100 k-points, with a search for the band edges over many further k-points): 11 s on 16 vCPUs (Intel Xeon)."]}}